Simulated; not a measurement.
{"formula": "CaAl2SiO6", "space_group": "Cc", "property": "large polarons", "method": {"name": "r²SCAN, by Fröhlich's model and Feynman's solution of it, from the band masses, the Born charges and the vibrations at Γ", "program": "dft", "known_error": "In our tests on six simple semiconductors and halides, the electrons' coupling lay within 20% of the value that follows from measurements in five (listed by Devreese, arXiv:cond-mat/0004497) and was half of it in CuCl (whose measured phonon we took from memory), and holes, edges of d or f bands and compounds of Pb, Bi or Po weren't tested."}, "notes": ["Masses are in electron masses, at the polar phonons' energy from each band edge, and α is the Fröhlich coupling. The model leaves out short-range forces, which can trap a carrier whatever its α.", "Here k is in the reciprocal vectors of the cell that is given.", "The remaining notes are on the crystal's structure and ground state.", "The gap in r²SCAN is typically 20 to 30% too narrow, by our tests."], "caution": "Some of these results are doubtful; see the notes after them.", "values": {"electron_frohlich_coupling": 1.96, "electron_polaron_binding_meV": 165, "electron_polaron_mass_m_e": 0.65, "hole_frohlich_coupling": 9.79, "hole_polaron_binding_meV": null, "hole_polaron_mass_m_e": null, "mean_longitudinal_polar_phonon_meV": 82}, "structure": {"cell": {"a": 9.631, "b": 8.631, "c": 5.268, "beta": 105.91}, "sites": [["Ca", "4a", 0, 0.1866, 0], ["Al", "4a", 0.0081, 0.4107, 0.5208], ["Al", "4a", 0.2972, 0.402, 0.9695], ["Si", "4a", 0.2223, 0.0963, 0.5418], ["O", "4a", 0.1065, 0.4266, 0.8833], ["O", "4a", 0.1402, 0.2576, 0.4626], ["O", "4a", 0.1626, 0.0111, 0.7714], ["O", "4a", 0.3737, 0.4742, 0.7329], ["O", "4a", 0.3719, 0.2226, 0.0802], ["O", "4a", 0.3973, 0.0898, 0.634]], "relaxed_in": "r²SCAN", "starting_structure": "a calculated one from the Materials Project"}, "ground_state": {"method": "r²SCAN", "program": "dft", "energy_above_hull_meV_per_atom": 56, "magnetic_order": "none"}, "notes_on_the_results": {"notes": ["ε∞ is 3.00 and ε₀ is 8.86, and 1/ε∞ − 1/ε₀, as a mean over directions, is 0.221. The longitudinal polar modes that screen most lie between 44 and 133 meV. One mean stands for them only roughly.", "Electrons, at Γ: the conductivity mass is 0.45, and α uses ⟨√m⟩² = 0.45. Summed over the polar modes, α is 1.96, and with a mean phonon of 82 meV the length √(ħ/2mω) is 10.1 Å. The polaron is bound by 165 meV, and its mass is 0.65.", "Holes, at the zone-boundary point k = (1, 0, 0): the conductivity mass is 8.9, and α uses ⟨√m⟩² = 11. Summed over the polar modes, α is 9.79, and with a mean phonon of 82 meV the length √(ħ/2mω) is 2.0 Å. The polaron is bound by 1070 meV, and its mass is 2300. With the band's anisotropy, the coupling is taken to add to the polaron's mass as α = 11.81 would in a round band. By direction and band, the masses run from about 4.0 to 25 or more, so one mass stands for them only roughly. The polaron's binding and mass count as no value, since so strongly coupled a carrier may well trap itself and hop, which a large polaron's model doesn't describe.", "The remaining notes are on the crystal's structure and ground state.", "Another structure of this formula, one from the Materials Project in space group C2, lies 36 meV per atom below the crystal."]}, "run_times": {"this_property": ["r²SCAN DFPT Γ-point phonons, permittivity and Born charges with their ground state (20 atoms, 45 k-points, further k-points of its own for the field's response): 30 s on 16 vCPUs (AMD EPYC).", "r²SCAN single point with band energies, 2 runs (20 atoms, 45 k-points, bands at 105 k-points): 14 to 17 s each on 16 vCPUs (AMD EPYC).", "Together these used 16 vCPU-minutes."]}}